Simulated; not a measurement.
{"formula": "K2TiAt6", "space_group": "Fm-3m", "property": "refractive index and optical absorption", "method": {"name": "r²SCAN+rVV10 by independent particles, moved to HSE06's gap, without excitons, local fields, phonons or spin–orbit coupling", "program": "dft", "known_error": "In our tests on 54 crystals with direct gaps over 1.2 eV, it missed the refractive index measured below the gap by 3% on average, while Abbe numbers were about a quarter too high, and absorption near the edge was often only half the measured."}, "notes": ["The onsets share the error of HSE06's gap. We have no test on such crystals, and in our tests on other compounds of early transition metals HSE06 was usually wider than the measured gap, mostly an edge of absorption, by 0.4 to 1.0 eV.", "The remaining notes are on the crystal's structure and ground state.", "Nearly all the compounds of At from which the hull is built are copies of like elements' compounds, so a missing competing phase is likelier than usual.", "Spin–orbit coupling, left out unless a result names it, is strong in At. In our r²SCAN tests it raised four astatides' formation energies by 0.2 eV per At atom, lowered KAtF₄'s by as much, and narrowed the astatides' gaps by up to 0.9 eV.", "The ground state's two gaps alone don't show whether spin–orbit coupling has inverted the bands.", "With spin–orbit coupling a gap in r²SCAN+rVV10 is usually too narrow, unless the bands are inverted, so it needn't be nearer the real one than the gap without."], "caution": "Some of these results are doubtful; see the notes after them.", "values": {"refractive_index_at_long_wavelengths": 2.6, "electronic_permittivity": 6.75, "refractive_index_at_589_nm": 1.8, "abbe_number": null, "onset_of_direct_absorption_at_1_per_μm_eV": 1.45, "onset_above_band_gap_eV": 0.09, "onset_of_direct_absorption_at_10_per_μm_eV": 1.79, "direct_absorption_at_589_nm_per_μm": 55, "efficiency_of_an_ideal_solar_cell_0.5_μm_thick_by_direct_absorption_percent": 30.1}, "structure": {"cell": {"a": 11.522}, "sites": [["K", "8c", 0.25, 0.25, 0.25], ["Ti", "4a", 0, 0, 0], ["At", "24e", 0.2472, 0, 0]], "relaxed_in": "r²SCAN+rVV10", "starting_structure": "a guess, made by putting other elements into another crystal's structure, with its cell estimated from like compounds, by learned potentials and a fit to DFT's volumes"}, "ground_state": {"method": "r²SCAN+rVV10", "program": "dft", "energy_above_hull_meV_per_atom": 31, "magnetic_order": "none"}, "notes_on_the_results": {"notes": ["Every transition is moved up by 0.70 eV, which makes the least direct gap 1.38 eV, as in HSE06. That is also its band gap, to within 0.02 eV.", "The transition across r²SCAN+rVV10's least direct gap, at Γ, is forbidden or nearly so: its Kane energy 2|p|²/m is under 0.01 eV. The first transition at that point whose mean Kane energy is 1 eV or more lies 0.36 eV higher.", "Up to 8 eV, the mean ε₂, smoothed by 0.1 eV, has peaks of 14 at 2.0 eV, 5.2 at 3.5 eV, 3.3 at 5.2 eV and 7.1 at 7.2 eV.", "Light of 589 nm lies above the direct gap, so the index there is the real part of a complex one, which we haven't tested and which can change fast with the wavelength. The index doesn't rise from 656 nm to 486, where it is 4.23 and 1.99, so it has no Abbe number.", "Sunlight (AM1.5G) offers 34.3 mA/cm² above the band gap of 1.36 eV, of which a film 500 nm thick on a mirror, with no reflection at its front, absorbs 30.9. With only the radiative loss of a perfect absorber with that gap, a film's efficiency would be 30.1%. That is as uncertain as the absorption near the edge.", "The shift exceeds the gap that it corrects, so the strength of the absorption near the edge is uncertain. If p, d or f levels of At form a band edge, spin–orbit coupling mixes them, which can brighten a weak or forbidden transition, though not one that parity forbids.", "Spin–orbit coupling, which is left out, narrows the least direct gap by 0.38 eV, and may move the onsets by as much. A solar cell's efficiency could be far from this one.", "The remaining notes are on the crystal's structure and ground state.", "At its size, the gap in r²SCAN+rVV10 is typically 20 to 40% too narrow, by our tests, and can be under half the real one."]}, "run_times": {"this_property": ["HSE06 single point (9 atoms, 4×4×4 k-mesh): 68 s on 16 vCPUs (Intel Xeon).", "r²SCAN+rVV10 single point with independent-particle optics, 2 runs (9 atoms, 5×5×5 k-mesh): 43 s (1 k-point for the optics, 22 empty bands) and 6.4 min (69 empty bands, k·p interpolation between the k-points) on 4 vCPUs (Intel Xeon).", "Together these used 47 vCPU-minutes."]}}